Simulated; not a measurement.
{"formula": "KZn4SbO7", "space_group": "P6_3mc", "property": "band gap under pressure", "method": {"name": "r²SCAN, from cells of slightly less and more volume with the shape and atoms relaxed, at 0 K", "program": "dft", "known_error": "In our tests of r²SCAN on nine mostly stiff crystals without moments, the gap's dE/d ln V was on average 1.0 eV from the measured one and its dE/dP 7 meV per GPa, though a soft crystal's error per GPa can be many times that."}, "notes": ["The slopes leave out spin–orbit coupling, which can change them.", "The remaining notes are on the crystal's structure and ground state.", "The gap of an oxide of Zn, Cd, In or tetravalent Sn in r²SCAN is often half the real one."], "structure": {"cell": {"a": 6.134, "c": 9.957}, "sites": [["K", "2b", "1/3", "2/3", 0], ["Zn", "2a", 0, 0, 0.0693], ["Zn", "6c", 0.1733, 0.8267, 0.3153], ["Sb", "2b", "1/3", "2/3", 0.6271], ["O", "2a", 0, 0, 0.2643], ["O", "6c", 0.1783, 0.8217, 0.5111], ["O", "6c", 0.4883, 0.5117, 0.7419]], "relaxed_in": "r²SCAN", "starting_structure": "a measured one from the Crystallography Open Database"}, "values": {"gap_slope_with_pressure_meV_per_GPa": 36.7, "gap_slope_with_log_volume_eV": -5.45, "least_direct_gap_slope_with_log_volume_eV": -5.44, "hydrostatic_bulk_modulus_GPa": 149}, "ground_state": {"method": "r²SCAN", "program": "dft", "energy_above_hull_meV_per_atom": 0, "band_gap_eV": 1.68, "band_gap_with_spin_orbit_eV": 1.67, "magnetic_order": "none"}, "notes_on_the_results": {"notes": ["With 2% less and more volume (steps of 0.02 in ln V), and the shape and atoms relaxed, the pressure changes by +3.11 and −2.84 GPa, which is a bulk modulus of 149 GPa. Each 1% of volume changes a by 0.33% and c by 0.33%.", "The r²SCAN gap changes by +109 meV when squeezed and by −109 meV when stretched, so dE/d ln V is −5.45 eV and dE/dP is 36.7 meV per GPa.", "The gap stays direct, so the least direct gap has nearly the same slope."]}, "run_times": {"this_property": ["r²SCAN relaxation in a fixed cell, 5 runs (26 atoms, 144 k-points): from 15 s (2 steps) to 31 s (5 steps) on 16 vCPUs (AMD EPYC), summing to 1.7 min.", "r²SCAN single point with band energies, 3 runs (26 atoms, 48 k-points): from 13 s to 15 s (both of those: bands at 35 k-points) on 16 vCPUs (AMD EPYC), summing to 41 s.", "Together these used 38 vCPU-minutes."]}}